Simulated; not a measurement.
{"formula": "C10H4F2", "space_group": "P2_1/c", "property": "Bader charges", "method": {"name": "r²SCAN+rVV10, with Bader's analysis of an all-electron density by linearised augmented plane waves (LAPW), on the structure that was relaxed by PAW", "program": "dft", "known_error": "We give no figure for the error by LAPW, which is used since the crystal has a C–C bond under 1.3 Å. How the electrons of a short C–C bond, triple or double, are divided between its two carbons is sensitive to the method and the basis, so those carbons' own charges are less sure than an element's mean."}, "notes": ["Sites are numbered by element in the order of the structure's list, and are given only where an element's atoms differ by 0.05 e or more.", "A Bader charge is not an oxidation state: in a salt it's usually smaller, and in an alloy it also counts how the atoms share the space.", "Our own script averages the atoms' charges, and gives any maximum of the density on a bond between two like atoms of a non-metal or metalloid to those atoms.", "The remaining notes are on the crystal's structure and ground state.", "In a crystal of molecules, the gap in r²SCAN+rVV10 was typically 35 to 45% narrower than by G₀W₀ in our tests."], "structure": {"cell": {"a": 3.73, "b": 5.765, "c": 16.059, "beta": 95.36}, "sites": [["C", "4e", 0.01, 0.0515, 0.4174], ["C", "4e", 0.1534, 0.2082, 0.476], ["C", "4e", 0.1474, 0.1583, 0.5613], ["C", "4e", 0.2991, 0.1896, 0.124], ["C", "4e", 0.4331, 0.0607, 0.1774], ["H", "4e", 0.2726, 0.133, 0.9554], ["H", "4e", 0.4506, 0.0546, 0.7756], ["F", "4e", 0.0221, 0.1006, 0.336]], "relaxed_in": "r²SCAN+rVV10", "starting_structure": "a measured one from the Crystallography Open Database"}, "values": {"mean_charges_e": {"C": 0.08, "H": 0.15, "F": -0.69}, "charges_of_unlike_sites_e": {"C1": 0.56, "C2": 0.03, "C3": 0.11, "C4": -0.32, "C5": 0.01, "H1": 0.09, "H2": 0.21}, "mean_basin_volumes_Å3": {"C": 11.7, "H": 5.7, "F": 15.9}}, "ground_state": {"method": "r²SCAN+rVV10", "program": "dft", "energy_above_hull_meV_per_atom": 516, "magnetic_order": "none"}, "notes_on_the_results": {"notes": ["The remaining notes are on the crystal's structure and ground state.", "Its volume ends 6% smaller than in the measured structure from which it began. The calculation leaves out thermal and zero-point expansion."]}, "run_times": {"this_property": ["r²SCAN+rVV10 all-electron LAPW single point with Bader charges (32 atoms, 120 k-points): 1.9 min on 16 vCPUs (Intel Xeon)."]}}